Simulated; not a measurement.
{"material": "amorphous SiO₂/largely crystalline HfO₂ with an oxide layer of 75% U and 25% Yb", "family": "dipole layers between amorphous silica and largely crystalline hafnia", "design": {"dopant": "U", "codopant": "Yb", "share": 25}, "added_cations_1e14_per_cm2": {"U": 5.44, "Yb": 1.81}, "method": "Learned potentials made this structure. NEP89 quenched the two films, and PET-MAD relaxed them, and then, with every mass set to 25 u, melted the middle of the stack at 5000 K, held it at 3200 K for 4.5 ps, cooled it to 1400 K in 9 ps and then to 100 K, and relaxed it. r²SCAN in VASP at 420 eV (PAW, Γ point, dipole correction) then relaxed it for up to 12 steps, towards 0.12 eV/Å. Atoms tagged 0 stayed where the potentials put them, and those tagged 2 moved as one body. A threshold shift is the vacuum step of a blank, which is the same stack with a layer of HfO₂, less this stack's. The learned potential is poor for open 4f shells, so it melted Lu in place of Yb, and only the DFT relaxation tells the two apart. There Yb is trivalent, with its 4f electrons held in the core, so their levels are left out of the gap. Our DFT code has no PAW file of Eu, Gd or Yb with 4f in the core, so VASP calculated these cells. The undoped ones are our DFT code's.", "check_against_measurements": "This method missed its check: for six elements, differences between mean shifts were 0.32 V off, where 0.25 was allowed and predicting no change gives 0.44. That supports a large change's direction, and not its size. The other quantities are unchecked. No measured shift was compared for U. No measured shift was compared for Yb.", "limits": "There is no silicon channel, gate metal or fixed charge, and the layer was put at the interface by hand. The potentials have no explicit long-range electrostatics. PET-MAD's energies favour large dipoles more than r²SCAN's do, so it probably exaggerates differences between layers. The slab's free faces can set its gap. The melt's height is fixed by an assumed volume for each oxide, which the added thickness mostly repeats.", "note": "This is one small glass. Its step scatters from glass to glass by 0.6 to 1.2 V, depending on the layer, so only the mean of many is a prediction. A state's shares are of its weight inside VASP's PAW spheres, and another division would give other shares.", "zero_of_the_shifts": "The blank only adds HfO₂ to HfO₂, which should shift nothing, yet its vacuum step lies 0.26 ± 0.05 V from that of the stack with no layer, for an unknown cause. So the zero of these shifts is unsure by about that much, and those from the blank were mostly more negative than the measured ones. This layer's mean shift is negative from the blank and positive from the stack with no layer, so the calculation doesn't show which way it moves a threshold.", "threshold_shift_of_all_cells_V": {"mean": -0.079, "standard_error": 0.065, "cells": 127, "mean_from_the_stack_with_no_layer": 0.186}, "r2SCAN": {"vacuum_step_hafnia_less_silica_eV": -2.467, "slab_gap_eV": 0.506, "highest_filled_state_shares": {"O": 0.96, "Si": 0.01, "Hf": 0.0, "U": 0.0, "Yb": 0.03}, "lowest_empty_state_shares": {"O": 0.03, "Si": 0.0, "Hf": 0.0, "U": 0.97, "Yb": 0.0}, "threshold_shift_V": 0.539, "largest_force_left_eV_per_angstrom": 0.616, "dopants": {"U": {"effective_coordination_number": 4.74, "oxygen_bond_angstrom": 2.033, "share_of_its_oxygens_on_Si": 0.12, "share_of_its_oxygens_on_Hf": 0.54}, "Yb": {"effective_coordination_number": 4.97, "oxygen_bond_angstrom": 2.179, "share_of_its_oxygens_on_Si": 0.78, "share_of_its_oxygens_on_Hf": 0.0}}, "Si_O_Si_bridges": 42, "oxygens_on_one_Si": 12, "O_O_bonds": 0}, "structure_from_the_learned_potentials": {"cell_angstrom": [10.5, 10.5, 30.0], "elements": "O O O O Si O O Si Si Si O O Si O O O O Si Si O O O O O Si Si O Si O O O O O Si Si Si O Si Si Si Si O O O O O O Si O O O O O O O O O O Si Si Si O O Si O O Si O O O Si O O O O O Hf O O Hf O O O O Hf O O O O O O O Hf O Hf O Hf O O Hf O O Hf Hf Hf Hf O Hf Hf O O Hf O O Hf O O O O O O Hf Hf O Hf O O O O O Hf Hf Hf O O Hf O Hf O O Hf O O O O O O O O U U O Yb U O U U O O O O O O O O O O O O Yb O U O", "tags": "10110100000110001001000101100101011111111000110110010101111011101001000121111222212212211111221112221112111221121212212121112112121222221221122211111111111111111111111111111", "positions_angstrom": [[0.554, 5.192, 10.351], [8.428, 9.501, 7.354], [1.794, 10.035, 10.06], [3.388, 0.45, 17.063], [6.46, 1.243, 5.878], [8.921, 7.668, 12.014], [7.334, 5.438, 5.595], [0.918, 10.482, 6.392], [5.293, 10.36, 8.122], [8.407, 6.592, 6.053], [3.147, 2.494, 5.961], [9.17, 1.754, 11.267], [7.442, 7.971, 11.277], [2.041, 4.934, 5.931], [6.105, 4.55, 7.844], [6.341, 0.931, 7.47], [5.076, 0.093, 9.711], [0.314, 2.493, 8.204], [7.405, 8.448, 8.05], [2.406, 7.093, 10.241], [0.814, 1.424, 7.114], [8.409, 8.034, 5.222], [5.873, 8.886, 7.661], [4.832, 5.342, 9.941], [0.693, 5.272, 6.799], [2.171, 10.464, 11.599], [2.906, 9.055, 12.162], [3.574, 0.929, 6.006], [9.287, 2.164, 8.598], [5.242, 2.728, 9.612], [3.861, 0.274, 7.482], [4.003, 6.716, 12.168], [2.281, 0.068, 5.494], [0.542, 9.417, 9.2], [3.149, 4.794, 15.757], [1.285, 3.781, 10.822], [9.934, 6.617, 14.391], [1.028, 6.551, 9.584], [8.892, 1.168, 9.808], [10.274, 1.776, 12.421], [2.605, 7.455, 11.811], [7.872, 6.982, 7.545], [10.147, 10.115, 5.443], [5.003, 0.852, 5.208], [6.591, 9.095, 12.036], [1.129, 7.233, 12.518], [0.218, 3.897, 7.463], [5.858, 1.417, 10.353], [0.109, 7.904, 9.615], [9.927, 5.966, 6.028], [1.153, 6.205, 8.026], [6.589, 6.603, 11.35], [7.592, 0.254, 5.217], [5.868, 2.538, 17.564], [3.555, 4.084, 7.971], [5.734, 1.518, 11.941], [1.432, 9.037, 15.744], [7.321, 1.026, 9.818], [10.131, 7.659, 13.122], [6.264, 4.364, 6.213], [5.214, 5.756, 11.485], [9.767, 10.332, 9.573], [1.136, 2.666, 9.59], [4.898, 4.13, 8.885], [10.311, 7.723, 17.349], [6.743, 2.852, 5.763], [3.355, 4.049, 6.346], [2.807, 3.94, 11.181], [0.94, 9.397, 7.596], [4.732, 4.597, 5.657], [8.635, 9.6, 5.745], [7.582, 8.393, 9.674], [4.54, 9.524, 22.977], [4.656, 5.155, 16.378], [2.969, 7.83, 21.138], [4.347, 9.117, 14.983], [1.958, 5.818, 20.652], [7.308, 0.777, 24.737], [2.01, 9.522, 22.771], [0.768, 2.524, 24.359], [7.308, 7.78, 24.748], [0.676, 2.588, 18.838], [7.308, 4.273, 24.743], [4.865, 4.278, 24.785], [7.265, 2.637, 20.721], [4.865, 7.772, 24.788], [4.544, 2.526, 22.972], [0.168, 0.494, 17.536], [6.008, 1.159, 20.238], [8.399, 7.727, 20.921], [3.176, 4.245, 21.161], [5.99, 4.14, 20.638], [6.013, 2.524, 24.366], [9.787, 9.523, 22.98], [4.297, 7.732, 19.46], [10.162, 4.859, 17.329], [9.84, 4.266, 19.245], [4.866, 0.776, 24.788], [7.259, 6.033, 22.788], [6.012, 9.524, 24.369], [7.429, 7.486, 17.436], [6.175, 10.482, 16.997], [1.879, 1.897, 17.29], [0.763, 6.024, 24.362], [2.071, 2.536, 20.584], [4.886, 1.039, 18.476], [6.548, 0.097, 14.487], [3.425, 7.774, 23.257], [6.008, 6.025, 24.369], [8.526, 4.364, 21.159], [8.394, 0.731, 21.144], [8.672, 7.776, 23.27], [8.365, 1.722, 16.268], [7.258, 9.526, 22.784], [6.915, 5.85, 20.706], [4.542, 6.026, 22.969], [10.12, 4.278, 24.79], [2.4, 3.678, 16.687], [2.062, 7.777, 24.735], [7.34, 4.422, 16.009], [9.788, 6.028, 22.976], [0.291, 6.241, 16.114], [6.824, 9.692, 20.597], [3.183, 0.711, 21.15], [3.428, 4.275, 23.254], [6.666, 7.435, 14.901], [0.744, 4.155, 20.699], [2.015, 2.527, 22.771], [8.172, 9.711, 19.064], [2.062, 4.271, 24.728], [1.942, 9.687, 20.641], [3.43, 0.774, 23.254], [8.676, 4.276, 23.268], [10.121, 0.776, 24.788], [9.791, 2.528, 22.976], [0.767, 9.522, 24.361], [0.088, 9.183, 19.846], [8.678, 0.776, 23.266], [2.061, 0.772, 24.725], [5.21, 9.612, 19.338], [9.764, 0.775, 19.356], [2.012, 6.031, 22.775], [10.119, 7.772, 24.792], [7.264, 2.53, 22.782], [5.457, 4.471, 12.379], [8.632, 2.547, 19.207], [1.242, 1.266, 15.328], [0.789, 0.509, 12.247], [5.587, 6.078, 18.893], [9.259, 7.777, 19.036], [3.069, 8.762, 16.556], [2.972, 6.248, 19.079], [5.072, 10.159, 12.853], [6.555, 8.928, 15.888], [10.216, 9.158, 13.773], [6.708, 2.007, 15.59], [10.201, 0.113, 15.314], [3.117, 4.296, 14.268], [2.685, 9.023, 18.83], [3.304, 0.977, 12.1], [3.219, 2.117, 18.942], [8.736, 9.547, 15.906], [8.105, 5.599, 18.998], [0.723, 0.906, 20.721], [2.291, 6.248, 15.979], [5.876, 7.7, 20.821], [0.093, 6.346, 19.746], [0.544, 3.185, 12.172], [9.523, 1.573, 13.839], [3.952, 3.119, 12.707], [5.134, 2.351, 14.761], [6.472, 5.434, 17.297], [4.684, 7.996, 17.3]]}, "structure_after_r2SCAN": {"cell_angstrom": [10.5, 10.5, 30.0], "elements": "O O O O Si O O Si Si Si O O Si O O O O Si Si O O O O O Si Si O Si O O O O O Si Si Si O Si Si Si Si O O O O O O Si O O O O O O O O O O Si Si Si O O Si O O Si O O O Si O O O O O Hf O O Hf O O O O Hf O O O O O O O Hf O Hf O Hf O O Hf O O Hf Hf Hf Hf O Hf Hf O O Hf O O Hf O O O O O O Hf Hf O Hf O O O O O Hf Hf Hf O O Hf O Hf O O Hf O O O O O O O O U U O Yb U O U U O O O O O O O O O O O O Yb O U O", "tags": "10110100000110001001000101100101011111111000110110010101111011101001000121111222212212211111221112221112111221121212212121112112121222221221122211111111111111111111111111111", "positions_angstrom": [[0.606, 5.201, 10.372], [8.428, 9.501, 7.354], [1.83, 10.036, 9.979], [3.429, 0.142, 16.66], [6.46, 1.243, 5.878], [9.009, 7.538, 11.869], [7.334, 5.438, 5.595], [0.918, 10.482, 6.392], [5.293, 10.36, 8.122], [8.407, 6.592, 6.053], [3.147, 2.494, 5.961], [9.222, 1.768, 11.224], [7.514, 7.869, 11.222], [2.041, 4.934, 5.931], [6.105, 4.55, 7.844], [6.341, 0.931, 7.47], [5.103, 0.081, 9.733], [0.314, 2.493, 8.204], [7.405, 8.448, 8.05], [2.51, 7.069, 10.156], [0.814, 1.424, 7.114], [8.409, 8.034, 5.222], [5.873, 8.886, 7.661], [4.852, 5.341, 9.939], [0.693, 5.272, 6.799], [2.204, 10.443, 11.5], [2.962, 9.035, 12.045], [3.574, 0.929, 6.006], [9.287, 2.164, 8.598], [5.245, 2.73, 9.618], [3.861, 0.274, 7.482], [4.12, 6.74, 12.14], [2.281, 0.068, 5.494], [0.547, 9.402, 9.177], [3.242, 4.621, 15.561], [1.342, 3.783, 10.794], [9.988, 6.418, 14.167], [1.079, 6.542, 9.576], [8.917, 1.149, 9.781], [10.346, 1.772, 12.343], [2.716, 7.418, 11.72], [7.872, 6.982, 7.545], [10.147, 10.115, 5.443], [5.003, 0.852, 5.208], [6.696, 8.926, 12.131], [1.253, 7.154, 12.437], [0.218, 3.897, 7.463], [5.903, 1.429, 10.31], [0.172, 7.896, 9.658], [9.927, 5.966, 6.028], [1.153, 6.205, 8.026], [6.697, 6.491, 11.289], [7.592, 0.254, 5.217], [5.977, 2.164, 17.424], [3.555, 4.084, 7.971], [5.811, 1.493, 11.908], [1.629, 8.953, 15.305], [7.35, 0.999, 9.801], [10.216, 7.493, 12.946], [6.264, 4.364, 6.213], [5.287, 5.722, 11.462], [9.782, 10.309, 9.58], [1.149, 2.658, 9.589], [4.898, 4.13, 8.885], [10.498, 7.406, 16.948], [6.743, 2.852, 5.763], [3.355, 4.049, 6.346], [2.875, 3.948, 11.1], [0.94, 9.397, 7.596], [4.732, 4.597, 5.657], [8.635, 9.6, 5.745], [7.588, 8.407, 9.675], [4.641, 9.188, 22.524], [4.772, 4.912, 16.104], [3.083, 7.5, 20.693], [4.538, 8.963, 14.622], [2.08, 5.487, 20.218], [7.41, 0.442, 24.283], [2.112, 9.186, 22.317], [0.87, 2.188, 23.906], [7.409, 7.444, 24.295], [0.721, 2.251, 18.454], [7.409, 3.937, 24.289], [4.966, 3.942, 24.332], [7.301, 2.303, 20.278], [4.966, 7.436, 24.334], [4.645, 2.19, 22.518], [0.292, 0.142, 17.175], [6.088, 0.756, 19.928], [8.509, 7.451, 20.522], [3.262, 3.901, 20.717], [6.084, 3.824, 20.228], [6.115, 2.189, 23.912], [9.888, 9.188, 22.526], [4.451, 7.362, 19.058], [10.214, 4.529, 16.978], [9.876, 3.944, 18.875], [4.968, 0.441, 24.334], [7.361, 5.697, 22.334], [6.113, 9.188, 23.915], [7.542, 7.364, 17.105], [6.182, 10.277, 16.631], [1.97, 1.691, 16.936], [0.864, 5.689, 23.908], [2.142, 2.22, 20.168], [4.947, 0.63, 18.187], [6.731, -0.025, 14.208], [3.527, 7.438, 22.803], [6.109, 5.689, 23.915], [8.606, 4.033, 20.697], [8.517, 0.404, 20.714], [8.774, 7.44, 22.817], [8.455, 1.425, 16.107], [7.359, 9.19, 22.33], [7.004, 5.527, 20.244], [4.644, 5.691, 22.515], [10.222, 3.942, 24.336], [2.455, 3.538, 16.499], [2.163, 7.442, 24.281], [7.425, 4.1, 15.765], [9.89, 5.692, 22.522], [0.416, 5.865, 15.792], [6.955, 9.318, 20.197], [3.303, 0.368, 20.694], [3.53, 3.94, 22.8], [6.636, 6.945, 14.831], [0.834, 3.846, 20.264], [2.116, 2.191, 22.317], [8.332, 9.397, 18.681], [2.163, 3.936, 24.274], [2.071, 9.36, 20.221], [3.532, 0.439, 22.8], [8.778, 3.941, 22.815], [10.223, 0.44, 24.335], [9.892, 2.192, 22.522], [0.868, 9.186, 23.907], [0.251, 8.865, 19.394], [8.78, 0.44, 22.812], [2.163, 0.437, 24.271], [5.363, 9.221, 18.934], [9.85, 0.478, 18.999], [2.114, 5.695, 22.322], [10.221, 7.437, 24.339], [7.365, 2.194, 22.328], [5.496, 4.446, 12.376], [8.714, 2.22, 18.821], [1.293, 1.168, 15.057], [0.846, 0.485, 12.205], [5.733, 5.821, 18.509], [9.411, 7.477, 18.646], [3.192, 8.51, 16.194], [3.082, 5.933, 18.653], [5.063, 10.095, 12.568], [6.687, 8.787, 15.367], [10.248, 9.008, 13.583], [6.777, 1.839, 15.469], [10.253, -0.049, 15.074], [3.136, 4.146, 14.075], [2.854, 8.718, 18.396], [3.36, 0.949, 11.948], [3.291, 1.77, 18.558], [8.749, 9.275, 15.648], [8.256, 5.415, 18.577], [0.836, 0.564, 20.326], [2.418, 6.109, 15.747], [5.976, 7.367, 20.475], [0.225, 6.065, 19.368], [0.635, 3.167, 12.163], [9.572, 1.477, 13.749], [4.031, 3.027, 12.538], [5.142, 2.117, 14.675], [6.611, 5.546, 16.706], [4.817, 7.662, 16.861]]}, "run_times": ["melt and quench of 2 cells with the learned potential PET-MAD, 64 runs (173 atoms): 2,969 to 5,810 s each on 4 vCPUs (AMD EPYC, Intel Xeon).", "r²SCAN relaxation in VASP, 127 runs (173 atoms): 1,730 to 6,597 s each on 16 vCPUs (AMD EPYC, Intel Xeon).", "HSE06 single point in VASP, 4 runs (173 atoms): 1,782 to 3,195 s each on 16 vCPUs (AMD EPYC, Intel Xeon).", "r²SCAN relaxation in VASP, with no result as it passed its time limit: 24,004 s on 16 vCPUs (Intel Xeon)."]}